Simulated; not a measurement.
{"formula": "AuIn2", "space_group": "Fm-3m", "property": "relaxed structure and ground state", "method": {"name": "r²SCAN+D4", "program": "dft", "in_general": "The crystal is relaxed with density functional theory in a plane-wave PAW code, using r²SCAN+D4, with spin. That is r²SCAN, a meta-GGA functional, with the D4 correction for dispersion forces. DFT starts from a learned potential's guess (PET-MAD or PET-OMat) where that lies near the starting structure, and from the starting structure too where the guess goes far. A few collinear magnetic orders are tried wherever a moment survives, and the relaxation keeps the starting symmetry unless such an order lowers it. All this is at 0 K, for perfectly ordered crystals, without zero-point energy, spin–orbit coupling or a Hubbard U. D4 adds an attraction between pairs of atoms, whose strength goes by their elements, their numbers of neighbours and their estimated charges, and a term for triples. For many elements the pairs' strength can change abruptly with the number of neighbours, which put steps of up to 40 meV per atom in the energies of their measured crystals as we scaled the cells. Such steps turned up with Be, Na, Mg, K, Ca, Cr, Mn, Fe, Co, Ni, Rb, Sr, Tc, Ru, Pd, In, Sn, Cs, Ba, Eu, Re, Os, Tl and Pb, though seldom with some of them. Smaller ones, of up to about 7 meV per atom, also turned up with some of the other elements, most often Mo and W."}, "notes": ["The dispersion term of r²SCAN+D4 can change abruptly with an atom's number of neighbours. As we scaled measured crystals' cells, this put steps of up to 8 meV per atom in the energies of some with In. We didn't check this crystal or its elements' references for such a step. One could make its cell and energy wrong."], "values": {"volume_Å3_per_atom": 23.34, "density_g_per_cm3": 10.12, "formation_energy_eV_per_atom": -0.302, "band_gap_eV": 0.0, "magnetic_order": "none"}, "structure": {"cell": {"a": 6.543}, "sites": [["Au", "4a", 0, 0, 0], ["In", "8c", 0.25, 0.25, 0.25]], "relaxed_in": "r²SCAN+D4", "starting_structure": "a measured one from the Crystallography Open Database", "before_relaxation": {"space_group": "Fm-3m", "cell": {"a": 6.502}, "sites": [["Au", "4a", 0, 0, 0], ["In", "8c", 0.25, 0.25, 0.25]]}}, "measured": ["Measured at an unlisted temperature: a = 6.502 Å (Wyckoff, Crystal Structures, volume 1, 1963; COD 9009001). The relaxed volume is 1.9% larger."], "notes_on_the_results": {"notes": ["Relaxed AuIn₂: space group Fm-3m, 3 atoms in the primitive cell, 23.34 Å³ per atom, 10.12 g/cm³", "Neighbours: Au has 8 In at 2.83 Å [cube]. In has 4 Au at 2.83 Å and 6 In at 3.27 Å.", "Formation energy: −0.302 eV per atom, from fcc Au (space group Fm-3m) and fcc In (space group Fm-3m, not its usual form).", "Magnetism: no moments. No lower state came from starting with parallel spins.", "Band gap (r²SCAN+D4): none, so it is a metal. The density of states at the Fermi level, averaged over about 0.1 eV, is 0.32 per eV per atom."]}, "run_times": {"this_calculation": ["r²SCAN+D4 single point, 4 runs (3 atoms): from 2 s (432 k-points, light settings) to 4 s (5×5×5 k-mesh, spin-polarised) on 4 vCPUs, summing to 11 s.", "r²SCAN+D4 relaxation, 2 runs (3 atoms, 4 steps): 5 s (8×8×8 k-mesh) and 14 s (14×14×14 k-mesh) on 4 vCPUs (AMD EPYC).", "r²SCAN+D4 single point with band energies (3 atoms, 9×9×9 k-mesh, bands at 108 k-points): 3 s on 4 vCPUs (AMD EPYC).", "Together these used 2.2 vCPU-minutes."]}}